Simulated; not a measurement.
{"formula": "SrCu2Sb2", "space_group": "P4/nmm", "property": "electric field gradients and quadrupole couplings", "method": {"name": "r²SCAN", "program": "dft", "known_error": "In our tests on 74 crystals, 83 quadrupole couplings of various elements lay typically 10% from the measured ones, and within 25% four times in five, though small ones can be far off."}, "notes": ["The gradients are for atoms at rest. Vzz is the tensor's principal value of largest size. A coupling is the size of eQVzz/h, for the isotope's tabulated quadrupole moment Q (Stone, IAEA, INDC(NDS)-0833, 2021). A site's number counts its element's sites in the structure's order.", "Spin–orbit coupling is left out, which can move the gradients at and beside Sb. In our tests it moved some heavy elements' by next to nothing, and Bi's in Bi₂Se₃ by over half."], "caution": "Some of these results are doubtful; see the notes after them.", "values": {"sites": {"Sr": {"Vzz_1e21_V_per_m2": 1.88, "asymmetry": 0.0, "isotope": "87Sr", "quadrupole_coupling_size_MHz": 13.9, "highest_NQR_line_MHz": 2.31}, "Cu1": {"Vzz_1e21_V_per_m2": -0.26, "asymmetry": 0.02, "Vzz_axis": "along c", "isotope": "63Cu", "quadrupole_coupling_size_MHz": 1.36, "highest_NQR_line_MHz": 0.682}, "Cu2": {"Vzz_1e21_V_per_m2": -2.68, "asymmetry": 0.0, "Vzz_axis": "along c (towards a neighbouring Sb)", "isotope": "63Cu", "quadrupole_coupling_size_MHz": 14.3, "highest_NQR_line_MHz": 7.13}, "Sb1": {"Vzz_1e21_V_per_m2": -26.8, "asymmetry": 0.0, "isotope": "121Sb", "quadrupole_coupling_size_MHz": 352, "highest_NQR_line_MHz": 106}, "Sb2": {"Vzz_1e21_V_per_m2": null}}}, "structure": {"origin_choice": 2, "cell": {"a": 4.555, "c": 10.802}, "sites": [["Sr", "2c", 0.25, 0.25, 0.237], ["Cu", "2a", 0.75, 0.25, 0], ["Cu", "2c", 0.25, 0.25, 0.6328], ["Sb", "2b", 0.75, 0.25, 0.5], ["Sb", "2c", 0.25, 0.25, 0.8706]], "relaxed_in": "r²SCAN", "starting_structure": "a calculated one from the Alexandria database"}, "ground_state": {"method": "r²SCAN", "program": "dft", "energy_above_hull_meV_per_atom": 0, "magnetic_order": "none"}, "notes_on_the_results": {"notes": ["In 10²¹ V/m², Vzz comes out as −0.07 (asymmetry 0.09) at Sb2. That isn't given as a value, since it changes much with the k-points.", "By Löwdin's projections, Cu1's d orbitals hold 9.79 electrons, and dxy + dx²−y² − (dxz + dyz)/2 − dz² is +0.01, with z along the axis of Vzz; Cu2's d orbitals hold 9.76 electrons, and dxy + dx²−y² − (dxz + dyz)/2 − dz² is −0.01, with z along the axis of Vzz. These counts move charge from anions to cations, so they compare only between sites with like neighbours, and to about 0.03 electron. A positive imbalance makes Vzz more positive, but uneven p orbitals, which aren't counted, often outweigh it.", "At Sr and Sb1, a coarser mesh of k-points may change the gradient by up to a quarter, or by 0.04 × 10²¹ V/m² where it is small.", "The remaining notes are on the crystal's structure and ground state.", "The crystal's relaxation began in space group P2_1/m with 10 atoms in the primitive cell, and ended within 0.03 Å of the higher symmetry of space group P4/nmm.", "Learned potentials relaxed some other structures of this formula and put them higher, and DFT didn't calculate them, so one may still be lower."]}, "run_times": {"this_property": ["r²SCAN single point with electric field gradients, 2 runs (10 atoms): 22 s (784 k-points) and 33 s (1,690 k-points) on 16 vCPUs (AMD EPYC).", "r²SCAN single point (10 atoms, 384 k-points): 19 s on 16 vCPUs (AMD EPYC).", "Together these used 20 vCPU-minutes."]}}